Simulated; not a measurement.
{"formula": "InBr", "space_group": "Cmcm", "property": "permittivity and refractive index", "units": {}, "notes": ["The starting structure is a measured one from the Crystallography Open Database, with 4 atoms in the primitive cell.", "A method without structure_from relaxed the crystal itself. Its time sums all of its runs on this crystal, with any search of magnetic orders. A method with structure_from starts from that ground state, whose runs its time leaves out, and so does one with relaxed_again_from, which then relaxes the crystal by its own method. Runs on elements and free atoms, which many crystals share, are mostly left out too. Machines differ, so like runs' times can differ severalfold. K-points are counted before symmetry."], "caution": "Some of these results are doubtful; see the notes after them.", "calculated": {"the local density approximation": [{"method": "LDA", "program": "our DFT code", "structure_from": "LDA", "calculation": "the dielectric response", "qualified_as": {"refractive index": "of the electrons alone, at long wavelengths", "birefringence": "of the electrons alone, at long wavelengths; in size"}, "caution": "Some of these results are doubtful; see the notes after them.", "values": {"static permittivity": 40.0, "electronic permittivity": 9.94, "refractive index": 3.15, "birefringence": 0.552}, "details": {"static permittivity": "a mean over directions, with 29.8 along a, 32.7 along b and 57.7 along c of the calculated Cmcm cell", "electronic permittivity": "a mean over directions, with 8.42 along a, 9.46 along b and 11.9 along c of the calculated Cmcm cell", "refractive index": "a mean over directions, with 2.9 along a, 3.08 along b and 3.45 along c of the calculated Cmcm cell"}, "vCPU_hours": 0.68, "longest_run": "Our DFT code, LDA DFPT Γ-point phonons, permittivity and Born charges with their ground state (4 atoms, 420 k-points, 3,640-point k-mesh for the field's response in a reduced basis): 2.0 min on 16 vCPUs (AMD EPYC)", "notes_on_the_results": {"notes": ["In LDA, whose gaps are usually too narrow, the least direct gap is only 0.77 eV, so the index and the figures that follow from it may be too large."]}}], "GGAs": [{"method": "BLYP", "program": "our DFT code", "structure_from": "BLYP", "calculation": "the dielectric response", "qualified_as": {"refractive index": "of the electrons alone, at long wavelengths", "birefringence": "of the electrons alone, at long wavelengths; in size"}, "caution": "Some of these results are doubtful; see the notes after them.", "values": {"electronic permittivity": 2.8, "refractive index": 1.67, "birefringence": 0.458}, "details": {"electronic permittivity": "a mean over directions, with 3.28 along a, 1.83 along b and 3.28 along c of the calculated Cmcm cell", "refractive index": "a mean over directions, with 1.81 along a, 1.35 along b and 1.81 along c of the calculated Cmcm cell"}, "vCPU_hours": 0.073, "longest_run": "Our DFT code, BLYP DFPT Γ-point phonons, permittivity and Born charges with their ground state (4 atoms, 60 k-points, 120-point k-mesh for the field's response in a reduced basis, cell with vacuum): 66 s on 4 vCPUs (AMD EPYC)", "notes_on_the_results": {"notes": ["The static permittivity is too unsure to count as a result. It rests on a polar vibration so soft, at 24 cm⁻¹, that a small error in the forces would change it by more than a fifth."]}}, {"method": "PBE", "program": "our DFT code", "structure_from": "PBE", "calculation": "the dielectric response", "qualified_as": {"refractive index": "of the electrons alone, at long wavelengths", "birefringence": "of the electrons alone, at long wavelengths; in size"}, "caution": "Some of these results are doubtful; see the notes after them.", "values": {"static permittivity": 46.4, "electronic permittivity": 6.75, "refractive index": 2.6, "birefringence": 0.202}, "details": {"static permittivity": "a mean over directions, with 44.5 along a, 23.3 along b and 71.4 along c of the calculated Cmcm cell", "electronic permittivity": "a mean over directions, with 6.19 along a, 6.83 along b and 7.23 along c of the calculated Cmcm cell", "refractive index": "a mean over directions, with 2.49 along a, 2.61 along b and 2.69 along c of the calculated Cmcm cell"}, "vCPU_hours": 0.24, "longest_run": "Our DFT code, PBE DFPT Γ-point phonons, permittivity and Born charges with their ground state (4 atoms, 200 k-points, 1,200-point k-mesh for the field's response in a reduced basis): 3.6 min on 4 vCPUs (Intel Xeon)", "notes_on_the_results": {"notes": ["In PBE, whose gaps are usually too narrow, the least direct gap is only 1.45 eV, so the index and the figures that follow from it may be too large."]}}, {"method": "PBEsol", "program": "our DFT code", "structure_from": "PBEsol", "calculation": "the dielectric response", "qualified_as": {"refractive index": "of the electrons alone, at long wavelengths", "birefringence": "of the electrons alone, at long wavelengths; in size"}, "caution": "Some of these results are doubtful; see the notes after them.", "values": {"static permittivity": 41.3, "electronic permittivity": 8.89, "refractive index": 2.98, "birefringence": 0.437}, "details": {"static permittivity": "a mean over directions, with 32.2 along a, 32.3 along b and 59.5 along c of the calculated Cmcm cell", "electronic permittivity": "a mean over directions, with 7.68 along a, 8.71 along b and 10.3 along c of the calculated Cmcm cell", "refractive index": "a mean over directions, with 2.77 along a, 2.95 along b and 3.21 along c of the calculated Cmcm cell"}, "vCPU_hours": 0.39, "longest_run": "Our DFT code, PBEsol DFPT Γ-point phonons, permittivity and Born charges with their ground state (4 atoms, 200 k-points, 2,520-point k-mesh for the field's response in a reduced basis): 88 s on 16 vCPUs (AMD EPYC)", "notes_on_the_results": {"notes": ["In PBEsol, whose gaps are usually too narrow, the least direct gap is only 0.94 eV, so the index and the figures that follow from it may be too large."]}}, {"method": "PBEsol", "program": "our DFT code", "structure_from": "r²SCAN+rVV10", "calculation": "the electrons' response", "qualified_as": {"electronic permittivity": "on the structure from r²SCAN+rVV10", "refractive index": "on the structure from r²SCAN+rVV10, of the electrons alone, at long wavelengths", "birefringence": "on the structure from r²SCAN+rVV10, of the electrons alone, at long wavelengths; in size"}, "values": {"electronic permittivity": 8.33, "refractive index": 2.89, "birefringence": 0.376}, "details": {"electronic permittivity": "a mean over directions, with 7.21 along a, 8.4 along b and 9.37 along c of the calculated Cmcm cell", "refractive index": "a mean over directions, with 2.69 along a, 2.9 along b and 3.06 along c of the calculated Cmcm cell"}, "vCPU_hours": 0.22, "longest_run": "Our DFT code, PBEsol DFPT permittivity and Born charges with their ground state (4 atoms, 200 k-points, 1,920-point k-mesh for the field's response in a reduced basis): 3.3 min on 4 vCPUs (AMD EPYC)"}, {"method": "revPBE", "program": "our DFT code", "structure_from": "revPBE", "calculation": "the dielectric response", "qualified_as": {"refractive index": "of the electrons alone, at long wavelengths", "birefringence": "of the electrons alone, at long wavelengths; in size"}, "caution": "Some of these results are doubtful; see the notes after them.", "values": {"electronic permittivity": 3.36, "refractive index": 1.83, "birefringence": 0.451}, "details": {"electronic permittivity": "a mean over directions, with 3.88 along a, 2.31 along b and 3.89 along c of the calculated Cmcm cell", "refractive index": "a mean over directions, with 1.97 along a, 1.52 along b and 1.97 along c of the calculated Cmcm cell"}, "vCPU_hours": 0.18, "longest_run": "Our DFT code, revPBE DFPT Γ-point phonons, permittivity and Born charges with their ground state (4 atoms, 72 k-points, 96-point k-mesh for the field's response in a reduced basis): 2.6 min on 4 vCPUs (Intel Xeon)", "notes_on_the_results": {"notes": ["The static permittivity is too unsure to count as a result. It rests on a polar vibration so soft, at 23 cm⁻¹, that a small error in the forces would change it by more than a fifth."]}}, {"method": "RPBE", "program": "our DFT code", "structure_from": "RPBE", "calculation": "the dielectric response", "qualified_as": {"refractive index": "of the electrons alone, at long wavelengths", "birefringence": "of the electrons alone, at long wavelengths; in size"}, "caution": "Some of these results are doubtful; see the notes after them.", "values": {"electronic permittivity": 3.58, "refractive index": 1.89, "birefringence": 0.377}, "details": {"electronic permittivity": "a mean over directions, with 4.02 along a, 2.67 along b and 4.05 along c of the calculated Cmcm cell", "refractive index": "a mean over directions, with 2 along a, 1.63 along b and 2.01 along c of the calculated Cmcm cell"}, "vCPU_hours": 0.091, "longest_run": "Our DFT code, RPBE DFPT Γ-point phonons, permittivity and Born charges with their ground state (4 atoms, 72 k-points, 96-point k-mesh for the field's response in a reduced basis): 82 s on 4 vCPUs (AMD EPYC)", "notes_on_the_results": {"notes": ["The static permittivity is too unsure to count as a result. A polar vibration, at 14 cm⁻¹, is too near zero to tell whether the crystal would distort, since for such a vibration a real frequency under 20 cm⁻¹ can't be told from an imaginary one."]}}], "GGAs with dispersion forces": [{"method": "PBE+D3", "program": "our DFT code", "structure_from": "PBE+D3", "calculation": "the dielectric response", "qualified_as": {"refractive index": "of the electrons alone, at long wavelengths", "birefringence": "of the electrons alone, at long wavelengths; in size"}, "caution": "Some of these results are doubtful; see the notes after them.", "values": {"static permittivity": 36.6, "electronic permittivity": 7.86, "refractive index": 2.8, "birefringence": 0.334}, "details": {"static permittivity": "a mean over directions, with 29.7 along a, 28.6 along b and 51.3 along c of the calculated Cmcm cell", "electronic permittivity": "a mean over directions, with 6.94 along a, 7.85 along b and 8.8 along c of the calculated Cmcm cell", "refractive index": "a mean over directions, with 2.63 along a, 2.8 along b and 2.97 along c of the calculated Cmcm cell"}, "vCPU_hours": 0.14, "longest_run": "Our DFT code, PBE+D3 DFPT Γ-point phonons, permittivity and Born charges with their ground state (4 atoms, 200 k-points, 1,200-point k-mesh for the field's response in a reduced basis): 2.0 min on 4 vCPUs (AMD EPYC)", "notes_on_the_results": {"notes": ["In PBE+D3, whose gaps are usually too narrow, the least direct gap is only 1.16 eV, so the index and the figures that follow from it may be too large."]}}, {"method": "revPBE+D3", "program": "our DFT code", "structure_from": "revPBE+D3", "calculation": "the dielectric response", "qualified_as": {"refractive index": "of the electrons alone, at long wavelengths", "birefringence": "of the electrons alone, at long wavelengths; in size"}, "caution": "Some of these results are doubtful; see the notes after them.", "values": {"static permittivity": 34.7, "electronic permittivity": 7.73, "refractive index": 2.78, "birefringence": 0.344}, "details": {"static permittivity": "a mean over directions, with 27.4 along a, 28.1 along b and 48.7 along c of the calculated Cmcm cell", "electronic permittivity": "a mean over directions, with 6.77 along a, 7.74 along b and 8.67 along c of the calculated Cmcm cell", "refractive index": "a mean over directions, with 2.6 along a, 2.78 along b and 2.94 along c of the calculated Cmcm cell"}, "vCPU_hours": 0.3, "longest_run": "Our DFT code, revPBE+D3 DFPT Γ-point phonons, permittivity and Born charges with their ground state (4 atoms, 200 k-points, 1,200-point k-mesh for the field's response in a reduced basis): 4.4 min on 4 vCPUs (Intel Xeon)", "notes_on_the_results": {"notes": ["In revPBE+D3, whose gaps are usually too narrow, the least direct gap is only 1.23 eV, so the index and the figures that follow from it may be too large."]}}], "meta-GGAs": [{"method": "r²SCAN", "program": "our DFT code", "structure_from": "r²SCAN+rVV10", "calculation": "the dielectric response", "qualified_as": {"refractive index": "of the electrons alone, at long wavelengths", "birefringence": "of the electrons alone, at long wavelengths; in size"}, "caution": "Some of these results are doubtful; see the notes after them.", "values": {"electronic permittivity": 7.46, "refractive index": 2.73, "birefringence": 0.365}, "details": {"electronic permittivity": "a mean over directions, with 6.43 along a, 7.54 along b and 8.41 along c of the calculated Cmcm cell", "refractive index": "a mean over directions, with 2.53 along a, 2.75 along b and 2.9 along c of the calculated Cmcm cell"}, "vCPU_hours": 0.4, "longest_run": "Our DFT code, r²SCAN DFPT permittivity and Born charges with their ground state (4 atoms, 200 k-points, 1,200-point k-mesh for the field's response in a reduced basis): 3.0 min on 4 vCPUs (AMD EPYC)", "time_is_shared_with": ["r²SCAN+rVV10"], "notes_on_the_results": {"notes": ["In r²SCAN, whose gaps are usually too narrow, the least direct gap is only 1.42 eV, so the index and the figures that follow from it may be too large."]}}, {"method": "r²SCAN", "program": "our DFT code", "structure_from": "r²SCAN", "calculation": "the dielectric response", "qualified_as": {"refractive index": "of the electrons alone, at long wavelengths", "birefringence": "of the electrons alone, at long wavelengths; in size"}, "values": {"static permittivity": 54.7, "electronic permittivity": 6.84, "refractive index": 2.62, "birefringence": 0.276}, "details": {"static permittivity": "a mean over directions, with 42.3 along a, 26.2 along b and 95.7 along c of the calculated Cmcm cell", "electronic permittivity": "a mean over directions, with 6.03 along a, 7.02 along b and 7.47 along c of the calculated Cmcm cell", "refractive index": "a mean over directions, with 2.46 along a, 2.65 along b and 2.73 along c of the calculated Cmcm cell"}, "vCPU_hours": 0.3, "longest_run": "Our DFT code, r²SCAN DFPT Γ-point phonons, permittivity and Born charges with their ground state (4 atoms, 120 k-points, 576-point k-mesh for the field's response in a reduced basis): 4.5 min on 4 vCPUs (Intel Xeon)"}, {"method": "r²SCAN", "program": "our DFT code", "structure_from": "r²SCAN+D4", "calculation": "the dielectric response", "qualified_as": {"refractive index": "of the electrons alone, at long wavelengths", "birefringence": "of the electrons alone, at long wavelengths; in size"}, "values": {"electronic permittivity": 7.19, "refractive index": 2.68, "birefringence": 0.324}, "details": {"electronic permittivity": "a mean over directions, with 6.26 along a, 7.32 along b and 7.98 along c of the calculated Cmcm cell", "refractive index": "a mean over directions, with 2.5 along a, 2.71 along b and 2.83 along c of the calculated Cmcm cell"}, "vCPU_hours": 0.14, "longest_run": "Our DFT code, r²SCAN DFPT permittivity and Born charges with their ground state (4 atoms, 120 k-points, 480-point k-mesh for the field's response in a reduced basis): 93 s on 4 vCPUs (AMD EPYC)", "time_is_shared_with": ["r²SCAN+D4"]}, {"method": "r²SCAN with spin–orbit coupling", "program": "our DFT code", "structure_from": "r²SCAN+rVV10", "calculation": "an absorption spectrum with spin–orbit coupling", "qualified_as": {"electronic permittivity": "by independent particles and with the shift to HSE06's gap; a mean over directions", "refractive index": "by independent particles and with the shift to HSE06's gap, at long wavelengths; a mean over directions", "birefringence": "by independent particles and with the shift to HSE06's gap, at long wavelengths; in size"}, "values": {"electronic permittivity": 7.42, "refractive index": 2.72, "birefringence": 0.32}, "vCPU_hours": 4.6, "longest_run": "Our DFT code, r²SCAN+SOC single point with independent-particle optics (4 atoms, 162 k-points, 20,250-point k-mesh for the optics, 46 empty bands): 7.5 min on 32 vCPUs (AMD EPYC)"}, {"method": "r²SCAN+D3", "program": "our DFT code", "structure_from": "r²SCAN+D3", "calculation": "the dielectric response", "qualified_as": {"refractive index": "of the electrons alone, at long wavelengths", "birefringence": "of the electrons alone, at long wavelengths; in size"}, "caution": "Some of these results are doubtful; see the notes after them.", "values": {"static permittivity": 49.0, "electronic permittivity": 7.31, "refractive index": 2.7, "birefringence": 0.34}, "details": {"static permittivity": "a mean over directions, with 36.1 along a, 28.9 along b and 82 along c of the calculated Cmcm cell", "electronic permittivity": "a mean over directions, with 6.34 along a, 7.42 along b and 8.16 along c of the calculated Cmcm cell", "refractive index": "a mean over directions, with 2.52 along a, 2.72 along b and 2.86 along c of the calculated Cmcm cell"}, "vCPU_hours": 0.24, "longest_run": "Our DFT code, r²SCAN+D3 DFPT Γ-point phonons, permittivity and Born charges with their ground state (4 atoms, 200 k-points, 800-point k-mesh for the field's response in a reduced basis): 55 s on 16 vCPUs (AMD EPYC)", "notes_on_the_results": {"notes": ["In r²SCAN+D3, whose gaps are usually too narrow, the least direct gap is only 1.50 eV, so the index and the figures that follow from it may be too large."]}}, {"method": "r²SCAN+D4", "program": "our DFT code", "structure_from": "r²SCAN+D4", "calculation": "the dielectric response", "values": {"static permittivity": 49.9}, "details": {"static permittivity": "a mean over directions, with 37.1 along a, 28.3 along b and 84.4 along c of the calculated Cmcm cell"}, "vCPU_hours": 0.14, "longest_run": "Our DFT code, r²SCAN DFPT permittivity and Born charges with their ground state (4 atoms, 120 k-points, 480-point k-mesh for the field's response in a reduced basis): 93 s on 4 vCPUs (AMD EPYC)", "time_is_shared_with": ["r²SCAN"]}, {"method": "r²SCAN+rVV10", "program": "our DFT code", "structure_from": "r²SCAN+rVV10", "calculation": "the dielectric response", "caution": "Some of these results are doubtful; see the notes after them.", "values": {"static permittivity": 46.3}, "details": {"static permittivity": "a mean over directions, with 33.3 along a, 29.4 along b and 76.1 along c of the calculated Cmcm cell"}, "vCPU_hours": 0.4, "longest_run": "Our DFT code, r²SCAN DFPT permittivity and Born charges with their ground state (4 atoms, 200 k-points, 1,200-point k-mesh for the field's response in a reduced basis): 3.0 min on 4 vCPUs (AMD EPYC)", "time_is_shared_with": ["r²SCAN"], "notes_on_the_results": {"notes": ["In r²SCAN, whose gaps are usually too narrow, the least direct gap is only 1.42 eV, so the index and the figures that follow from it may be too large."]}}, {"method": "r²SCAN+rVV10", "program": "VASP 6.6.1", "structure_from": "r²SCAN+rVV10", "calculation": "the dielectric response", "qualified_as": {"refractive index": "of the electrons alone, at long wavelengths", "birefringence": "of the electrons alone, at long wavelengths; in size"}, "notes": ["VASP calculated the response to a field from finite fields, and the vibrations at Γ from displacements in r²SCAN+rVV10, for the crystal as our DFT code relaxed it."], "values": {"static permittivity": 45.3, "electronic permittivity": 7.53, "refractive index": 2.74, "birefringence": 0.366}, "details": {"static permittivity": "a mean over directions, with 32.9 along a, 29.3 along b and 73.8 along c of the calculated Cmcm cell", "electronic permittivity": "a mean over directions, with 6.49 along a, 7.62 along b and 8.49 along c of the calculated Cmcm cell", "refractive index": "a mean over directions, with 2.55 along a, 2.76 along b and 2.91 along c of the calculated Cmcm cell"}}, {"method": "r²SCAN+rVV10 with independent particles and r²SCAN+rVV10's gap", "program": "our DFT code", "structure_from": "r²SCAN+rVV10", "calculation": "an absorption spectrum", "qualified_as": {"electronic permittivity": "a mean over directions", "refractive index": "at long wavelengths; a mean over directions", "birefringence": "at long wavelengths; in size"}, "values": {"electronic permittivity": 7.8, "refractive index": 2.79, "birefringence": 0.346}, "vCPU_hours": 0.052, "longest_run": "Our DFT code, r²SCAN+rVV10 single point with independent-particle optics (4 atoms, 144 k-points, 23 empty bands): 32 s on 4 vCPUs (AMD EPYC)"}], "hybrid functionals": [{"method": "B3LYP", "program": "our DFT code", "structure_from": "B3LYP", "calculation": "the dielectric response", "qualified_as": {"refractive index": "of the electrons alone, at long wavelengths", "birefringence": "of the electrons alone, at long wavelengths; in size"}, "caution": "Some of these results are doubtful; see the notes after them.", "values": {"electronic permittivity": 2.76, "refractive index": 1.66, "birefringence": 0.399}, "details": {"electronic permittivity": "a mean over directions, with 3.18 along a, 1.92 along b and 3.18 along c of the calculated Cmcm cell", "refractive index": "a mean over directions, with 1.78 along a, 1.39 along b and 1.78 along c of the calculated Cmcm cell"}, "vCPU_hours": 5.6, "longest_run": "Our DFT code, B3LYP DFPT Γ-point phonons with their ground state (4 atoms, 60 k-points): 8.0 min on 32 vCPUs (AMD EPYC)", "notes_on_the_results": {"notes": ["The static permittivity is too unsure to count as a result. It rests on a polar vibration so soft, at 27 cm⁻¹, that a small error in the forces would change it by more than a fifth."]}}, {"method": "HSE06", "program": "our DFT code", "structure_from": "HSE06", "calculation": "the dielectric response", "qualified_as": {"refractive index": "of the electrons alone, at long wavelengths", "birefringence": "of the electrons alone, at long wavelengths; in size"}, "values": {"static permittivity": 44.0, "electronic permittivity": 6.06, "refractive index": 2.46, "birefringence": 0.183}, "details": {"static permittivity": "a mean over directions, with 41.3 along a, 22.2 along b and 68.5 along c of the calculated Cmcm cell", "electronic permittivity": "a mean over directions, with 5.54 along a, 6.2 along b and 6.43 along c of the calculated Cmcm cell", "refractive index": "a mean over directions, with 2.35 along a, 2.49 along b and 2.54 along c of the calculated Cmcm cell"}, "vCPU_hours": 4.3, "longest_run": "Our DFT code, HSE06 DFPT permittivity and Born charges with their ground state (4 atoms, 36 k-points, 240-point k-mesh for the field's response in a reduced basis, 18-point k-mesh for the exact exchange in that response): 4.3 min on 32 vCPUs (AMD EPYC)"}, {"method": "HSE06", "program": "our DFT code", "structure_from": "r²SCAN+rVV10", "calculation": "the electrons' response", "qualified_as": {"electronic permittivity": "on the structure from r²SCAN+rVV10", "refractive index": "on the structure from r²SCAN+rVV10, of the electrons alone, at long wavelengths", "birefringence": "on the structure from r²SCAN+rVV10, of the electrons alone, at long wavelengths; in size"}, "values": {"electronic permittivity": 7.14, "refractive index": 2.67, "birefringence": 0.338}, "details": {"electronic permittivity": "a mean over directions, with 6.17 along a, 7.29 along b and 7.96 along c of the calculated Cmcm cell", "refractive index": "a mean over directions, with 2.48 along a, 2.7 along b and 2.82 along c of the calculated Cmcm cell"}, "vCPU_hours": 6.3, "longest_run": "Our DFT code, HSE06 DFPT permittivity and Born charges with their ground state (4 atoms, 75 k-points, 1,600-point k-mesh for the field's response in a reduced basis, 3×3×3 k-mesh for the exact exchange in that response): 12 min on 32 vCPUs (Intel Xeon)"}, {"method": "HSE06+D3", "program": "our DFT code", "structure_from": "HSE06+D3", "calculation": "the dielectric response", "qualified_as": {"refractive index": "of the electrons alone, at long wavelengths", "birefringence": "of the electrons alone, at long wavelengths; in size"}, "values": {"static permittivity": 37.2, "electronic permittivity": 7.31, "refractive index": 2.7, "birefringence": 0.35}, "details": {"static permittivity": "a mean over directions, with 26.9 along a, 29.8 along b and 54.7 along c of the calculated Cmcm cell", "electronic permittivity": "a mean over directions, with 6.34 along a, 7.36 along b and 8.23 along c of the calculated Cmcm cell", "refractive index": "a mean over directions, with 2.52 along a, 2.71 along b and 2.87 along c of the calculated Cmcm cell"}, "vCPU_hours": 7.2, "longest_run": "Our DFT code, HSE06 DFPT permittivity and Born charges with their ground state (4 atoms, 75 k-points, 1,600-point k-mesh for the field's response in a reduced basis, 3×3×3 k-mesh for the exact exchange in that response): 9.2 min on 32 vCPUs (AMD EPYC)"}, {"method": "HSEsol", "program": "our DFT code", "structure_from": "HSEsol", "calculation": "the dielectric response", "qualified_as": {"refractive index": "of the electrons alone, at long wavelengths", "birefringence": "of the electrons alone, at long wavelengths; in size"}, "values": {"static permittivity": 41.8, "electronic permittivity": 7.27, "refractive index": 2.7, "birefringence": 0.318}, "details": {"static permittivity": "a mean over directions, with 32.1 along a, 29.6 along b and 63.8 along c of the calculated Cmcm cell", "electronic permittivity": "a mean over directions, with 6.38 along a, 7.35 along b and 8.09 along c of the calculated Cmcm cell", "refractive index": "a mean over directions, with 2.53 along a, 2.71 along b and 2.84 along c of the calculated Cmcm cell"}, "vCPU_hours": 7.2, "longest_run": "Our DFT code, HSEsol DFPT permittivity and Born charges with their ground state (4 atoms, 75 k-points, 768-point k-mesh for the field's response in a reduced basis, 3×3×3 k-mesh for the exact exchange in that response): 9.4 min on 32 vCPUs (AMD EPYC)"}, {"method": "PBE0", "program": "our DFT code", "structure_from": "PBE0", "calculation": "the dielectric response", "qualified_as": {"refractive index": "of the electrons alone, at long wavelengths", "birefringence": "of the electrons alone, at long wavelengths; in size"}, "caution": "Some of these results are doubtful; see the notes after them.", "values": {"static permittivity": 43.0, "electronic permittivity": 5.98, "refractive index": 2.45, "birefringence": 0.181}, "details": {"static permittivity": "a mean over directions, with 39.7 along a, 22.1 along b and 67.3 along c of the calculated Cmcm cell", "electronic permittivity": "a mean over directions, with 5.46 along a, 6.13 along b and 6.34 along c of the calculated Cmcm cell", "refractive index": "a mean over directions, with 2.34 along a, 2.48 along b and 2.52 along c of the calculated Cmcm cell"}, "vCPU_hours": 6.9, "longest_run": "Our DFT code, PBE0 DFPT permittivity and Born charges with their ground state (4 atoms, 144 k-points): 7.6 min on 32 vCPUs (AMD EPYC)"}, {"method": "r²SCAN+rVV10 with independent particles and HSE06's gap", "program": "our DFT code", "structure_from": "r²SCAN+rVV10", "calculation": "an absorption spectrum", "qualified_as": {"electronic permittivity": "a mean over directions", "refractive index": "at long wavelengths; a mean over directions", "birefringence": "at long wavelengths; in size"}, "values": {"electronic permittivity": 7.4, "refractive index": 2.72, "birefringence": 0.316}, "vCPU_hours": 0.23, "longest_run": "Our DFT code, r²SCAN+rVV10 single point with independent-particle optics (4 atoms, 144 k-points, 23 empty bands): 77 s on 4 vCPUs (Intel Xeon)"}, {"method": "r²SCAN0", "program": "our DFT code", "structure_from": "r²SCAN0", "calculation": "the dielectric response", "qualified_as": {"refractive index": "of the electrons alone, at long wavelengths", "birefringence": "of the electrons alone, at long wavelengths; in size"}, "caution": "Some of these results are doubtful; see the notes after them.", "values": {"static permittivity": 53.4, "electronic permittivity": 6.0, "refractive index": 2.45, "birefringence": 0.218}, "details": {"static permittivity": "a mean over directions, with 40.2 along a, 22.3 along b and 97.7 along c of the calculated Cmcm cell", "electronic permittivity": "a mean over directions, with 5.37 along a, 6.19 along b and 6.43 along c of the calculated Cmcm cell", "refractive index": "a mean over directions, with 2.32 along a, 2.49 along b and 2.54 along c of the calculated Cmcm cell"}, "vCPU_hours": 4.8, "longest_run": "Our DFT code, r²SCAN0 DFPT permittivity and Born charges with their ground state (4 atoms, 144 k-points): 4.6 min on 32 vCPUs (Intel Xeon)"}, {"method": "r²SCANh", "program": "our DFT code", "structure_from": "r²SCANh", "calculation": "the dielectric response", "qualified_as": {"refractive index": "of the electrons alone, at long wavelengths", "birefringence": "of the electrons alone, at long wavelengths; in size"}, "caution": "Some of these results are doubtful; see the notes after them.", "values": {"static permittivity": 52.6, "electronic permittivity": 6.41, "refractive index": 2.53, "birefringence": 0.238}, "details": {"static permittivity": "a mean over directions, with 41.1 along a, 24.1 along b and 92.5 along c of the calculated Cmcm cell", "electronic permittivity": "a mean over directions, with 5.72 along a, 6.58 along b and 6.92 along c of the calculated Cmcm cell", "refractive index": "a mean over directions, with 2.39 along a, 2.57 along b and 2.63 along c of the calculated Cmcm cell"}, "vCPU_hours": 5.0, "longest_run": "Our DFT code, r²SCANh DFPT permittivity and Born charges with their ground state (4 atoms, 144 k-points): 4.6 min on 32 vCPUs (Intel Xeon)"}], "GW and the Bethe–Salpeter equation": [{"method": "r²SCAN+rVV10 with independent particles and G₀W₀'s gap", "program": "our DFT code", "structure_from": "r²SCAN+rVV10", "calculation": "an absorption spectrum", "qualified_as": {"electronic permittivity": "a mean over directions"}, "values": {"electronic permittivity": 6.66}, "vCPU_hours": 1.4, "longest_run": "Our DFT code, G₀W₀@r²SCAN quasiparticle energies with their ground state (4 atoms, 8 k-points, 1,222 bands, 260 eV screening cutoff): 6.9 min on 4 vCPUs (Intel Xeon)", "time_is_shared_with": ["r²SCAN+rVV10 with independent particles and G₀W₀'s gap, at 589 nm", "r²SCAN+rVV10 with independent particles and G₀W₀'s gap, at long wavelengths"]}, {"method": "r²SCAN+rVV10 with independent particles and G₀W₀'s gap, at 589 nm", "program": "our DFT code", "structure_from": "r²SCAN+rVV10", "calculation": "an absorption spectrum", "qualified_as": {"refractive index": "a mean over directions", "birefringence": "in size"}, "notes": ["A shift to G₀W₀'s gap, with no excitons to draw the absorption back down, tends to make the index and its dispersion too low, most where the gap is wide."], "values": {"refractive index": 2.89, "birefringence": 0.516}, "vCPU_hours": 1.4, "longest_run": "Our DFT code, G₀W₀@r²SCAN quasiparticle energies with their ground state (4 atoms, 8 k-points, 1,222 bands, 260 eV screening cutoff): 6.9 min on 4 vCPUs (Intel Xeon)", "time_is_shared_with": ["r²SCAN+rVV10 with independent particles and G₀W₀'s gap", "r²SCAN+rVV10 with independent particles and G₀W₀'s gap, at long wavelengths"]}, {"method": "r²SCAN+rVV10 with independent particles and G₀W₀'s gap, at long wavelengths", "program": "our DFT code", "structure_from": "r²SCAN+rVV10", "calculation": "an absorption spectrum", "qualified_as": {"refractive index": "a mean over directions", "birefringence": "in size"}, "notes": ["A shift to G₀W₀'s gap, with no excitons to draw the absorption back down, tends to make the index and its dispersion too low, most where the gap is wide."], "values": {"refractive index": 2.58, "birefringence": 0.265}, "vCPU_hours": 1.4, "longest_run": "Our DFT code, G₀W₀@r²SCAN quasiparticle energies with their ground state (4 atoms, 8 k-points, 1,222 bands, 260 eV screening cutoff): 6.9 min on 4 vCPUs (Intel Xeon)", "time_is_shared_with": ["r²SCAN+rVV10 with independent particles and G₀W₀'s gap", "r²SCAN+rVV10 with independent particles and G₀W₀'s gap, at 589 nm"]}]}, "notes_on_the_results": {"notes_on_several_methods": [{"methods": ["BLYP", "revPBE", "RPBE", "B3LYP"], "note": "Its relaxation moved far from the starting structure, so its bonding may differ from the real crystal's."}, {"methods": ["BLYP", "revPBE", "RPBE", "B3LYP"], "note": "Its layers, chains or molecules are all but unbound in this functional, so its volume probably depends on where the relaxation stopped."}, {"methods": ["B3LYP", "PBE0", "r²SCAN0", "r²SCANh"], "note": "The field's k-mesh was a little too coarse. So the response is corrected by two thirds of the change that r²SCAN shows from that mesh to a converged one, since HSE06's electronic permittivity changed by about that share in our tests."}]}}